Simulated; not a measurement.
{"formula": "Sr3Ir4Zn4", "space_group": "I-43m", "property": "Bader charges", "method": {"name": "r²SCAN, with Bader's analysis of the density", "program": "our DFT code", "known_error": "In our tests on over 100 crystals, our DFT code's and VASP's mean charges of an element differed by 0.01 e in the median, and by about 0.3 e at most, in perchlorates, where our DFT code's match a calculation with all the electrons."}, "notes": ["A Bader charge is not an oxidation state: in a salt it's usually smaller, and in an alloy it also counts how the atoms share the space.", "Our own script averages the atoms' charges, and gives any maximum of the density on a bond between two like atoms of a non-metal or metalloid to those atoms.", "Electrons between the atoms, as in an electride, count as an atom's unless the density has a maximum there.", "The values leave out spin–orbit coupling."], "structure": {"cell": {"a": 7.763}, "sites": [["Sr", "6b", 0, 0.5, 0.5], ["Ir", "8c", 0.1212, 0.1212, 0.1212], ["Zn", "8c", 0.3034, 0.3034, 0.3034]], "relaxed_in": "r²SCAN", "starting_structure": "a calculated one from the Alexandria database"}, "values": {"mean_charges_e": {"Sr": 1.37, "Ir": -1.03, "Zn": 0.0}, "mean_basin_volumes_Å3": {"Sr": 19.8, "Ir": 24.8, "Zn": 18.8}}, "ground_state": {"method": "r²SCAN", "program": "our DFT code", "energy_above_hull_meV_per_atom": 3, "magnetic_order": "none"}, "run_times": {"this_property": ["Our DFT code, r²SCAN single point with Bader charges (11 atoms, 8×8×8 k-mesh): 33 s on 4 vCPUs (AMD EPYC)."]}}